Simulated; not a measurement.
{"formula": "OsSb2", "space_group": "Pnnm", "property": "relaxed structure and ground state", "method": {"name": "rev-vdW-DF2", "program": "VASP 6.6.1", "in_general": "The crystal is relaxed with density functional theory in VASP, a plane-wave PAW code, using rev-vdW-DF2, a nonlocal van der Waals functional, with spin. DFT starts from a learned potential's guess (PET-MAD or PET-OMat) where that lies near the starting structure, and from the starting structure too where the guess goes far. A few collinear magnetic orders are tried wherever a moment survives, and the relaxation keeps the starting symmetry unless such an order lowers it. All this is at 0 K, for perfectly ordered crystals, without zero-point energy, spin–orbit coupling or a Hubbard U. VASP gives the energies, forces and stresses, and our own optimiser moves the atoms and the cell, with the stress corrected for the finite cutoff."}, "values": {"volume_Å3_per_atom": 21.82, "density_g_per_cm3": 11.0, "formation_energy_eV_per_atom": 0.029, "band_gap_eV": 0.35, "least_direct_gap_eV": 0.76, "magnetic_order": "none"}, "structure": {"cell": {"a": 5.993, "b": 6.742, "c": 3.24}, "sites": [["Os", "2a", 0, 0, 0], ["Sb", "4g", 0.1814, 0.358, 0]], "relaxed_in": "rev-vdW-DF2", "starting_structure": "a measured one from the Crystallography Open Database", "before_relaxation": {"space_group": "Pnnm", "cell": {"a": 5.938, "b": 6.696, "c": 3.204}, "sites": [["Os", "2a", 0, 0, 0], ["Sb", "4g", 0.1804, 0.3589, 0]]}}, "measured": ["Measured at 298 K: a = 5.938 Å, b = 6.696 Å and c = 3.204 Å (Bugaris et al., Inorganic Chemistry, 2014; COD 4340967). The relaxed volume is 2.8% larger. In the measured cell, the relaxed fractional coordinates put every atom within 0.01 Å of its measured place."], "notes_on_the_results": {"notes": ["Relaxed OsSb₂: space group Pnnm, 6 atoms in the primitive cell, 21.82 Å³ per atom, 11.00 g/cm³", "Neighbours: Os has 6 Sb (2 at 2.65 and 4 at 2.68 Å) and 2 Os at 3.24 Å. Sb has 3 Os (1 at 2.65 and 2 at 2.68 Å) and 1 Sb at 2.90 Å.", "Formation energy: 0.029 eV per atom, from hcp Os (space group P6_3/mmc) and rhombohedral Sb (space group R-3m).", "Magnetism: no moments survive from a start with parallel spins.", "Band gap (rev-vdW-DF2): 0.35 eV, indirect, from the zone-boundary point k = (0.5, 0.5, 0.5) to a point near k = (0, 0, 0.25). The least direct gap is 0.76 eV, at a point near k = (0.03, 0.24, 0.25). Here k is in the reciprocal axes of the conventional cell."]}, "run_times": {"this_calculation": ["VASP, rev-vdW-DF2 single point, 3 runs (6 atoms): from 40 s (160 k-points) to 72 s (192 k-points) on 16 vCPUs (AMD EPYC), summing to 2.9 min.", "The learned potential PET-OMat, finite-difference Hessian to precondition DFT's relaxation (6 atoms): 5 s on 4 vCPUs (AMD EPYC).", "VASP, rev-vdW-DF2 relaxation (6 atoms, 72 k-points, 4 steps): 2.2 min on 16 vCPUs (AMD EPYC).", "VASP, rev-vdW-DF2 single point with band energies (6 atoms, 160 k-points, bands at 206 k-points): 2.5 min on 16 vCPUs (AMD EPYC).", "Together these used 2.0 vCPU-hours."]}}